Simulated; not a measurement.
{"formula": "Li2ZnHfO4", "space_group": "I-4m2", "property": "band gap", "method": {"name": "HSE06, without phonons or spin–orbit coupling, but for the values that name the coupling", "program": "dft", "known_error": "In our tests on crystals other than halides to which it gave 4 to 6 eV, HSE06 missed 14 measured band gaps by 0.4 eV on average, nearly always too narrow, and 28 edges of absorption by as much, either way."}, "notes": ["The change that spin–orbit coupling makes to the gap is from HSE06 made self-consistent with it.", "Coordinates of k are in the reciprocal axes of the conventional cell."], "structure": {"cell": {"a": 4.185, "c": 8.997}, "sites": [["Li", "2a", 0, 0, 0], ["Li", "2c", 0, 0.5, 0.25], ["Zn", "2b", 0, 0, 0.5], ["Hf", "2d", 0, 0.5, 0.75], ["O", "4e", 0, 0, 0.2541], ["O", "4f", 0, 0.5, 0.52]], "relaxed_in": "r²SCAN", "starting_structure": "a calculated one from the Alexandria database"}, "values": {"band_gap_eV": 4.48, "gap_type": "indirect", "valence_top_at": "zone-boundary point k = (0.5, 0.5, 0.5)", "conduction_bottom_at": "Γ", "least_direct_gap_eV": 5.56, "least_direct_gap_at": "Γ", "band_gap_with_spin_orbit_eV": 4.47, "least_direct_gap_with_spin_orbit_eV": 5.54}, "ground_state": {"method": "r²SCAN", "program": "dft", "energy_above_hull_meV_per_atom": 46, "band_gap_eV": 3.3, "band_gap_with_spin_orbit_eV": 3.29, "magnetic_order": "none"}, "run_times": {"this_property": ["HSE06 single point with band energies, 2 runs (8 atoms, 75 k-points): 4 s (bands at 1 k-point) and 16 s (bands at 3 k-points) on 16 vCPUs.", "HSE06+SOC single point with band energies (8 atoms, 75 k-points, bands at 1 k-point): 37 s on 16 vCPUs (Intel Xeon).", "Together these used 15 vCPU-minutes."]}}